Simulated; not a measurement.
{"formula": "AlGeP", "space_group": "P3m1", "property": "point defect", "of": {"defect": "Se on P's site", "site": ["P", "1b", "1/3", "2/3", 0.0816]}, "method": {"name": "HSE06 supercell at one k-point, with the atoms held where r²SCAN left them after a search in PBEsol, and corrected for its size", "program": "VASP 6.6.1, with our DFT code for the band gap and the permittivities, and pydefect 0.10.1 for the correction"}, "notes": ["Charges from +1 to −1 were calculated, in a supercell of 54 atoms whose images lie 11.8 Å apart. There, at one mean-value k-point, away from Γ, VASP relaxed eleven defect structures with PBEsol, and then, with r²SCAN, the best at each charge that the defect held. A relaxation stops, often at its first step in the second functional, once it is predicted to gain under 4 meV more in the first or 8 meV in the second, and that gain is counted. One that runs out of steps may have up to 50 meV left. The size correction (after Kumagai and Oba) uses a static permittivity of 11.3 to 11.4 by axis. Of two sites it is on the one that is lowest at a charge of +1, by 0.22 eV in PBEsol. Its other charges were started only there, and on another site its levels may differ.", "Only the nearest neighbours are listed, so longer bonds may be left out.", "A shallow level's depth isn't the hybrid's own, since the model takes its mass and permittivity from the study in r²SCAN."], "caution": "Some of these results are doubtful; see the notes after them.", "values": {"host_band_gap_eV": 1.29, "stable_charges": [1, 0], "further_charges_may_be_stable": true, "transition_levels": [{"charges": "+1/0", "above_valence_band_eV": 1.25, "below_conduction_band_eV": 0.04, "kind": "shallow donor"}]}, "structure": {"cell": {"a": 3.92, "c": 9.641}, "sites": [["Al", "1a", 0, 0, 0], ["Al", "1b", "1/3", "2/3", 0.3268], ["Ge", "1a", 0, 0, 0.7411], ["Ge", "1c", "2/3", "1/3", 0.6521], ["P", "1b", "1/3", "2/3", 0.0816], ["P", "1c", "2/3", "1/3", 0.4067]], "relaxed_in": "r²SCAN", "starting_structure": "a calculated one from the Alexandria database"}, "ground_state": {"method": "r²SCAN", "program": "our DFT code", "energy_above_hull_meV_per_atom": 63, "magnetic_order": "none"}, "notes_on_the_results": {"notes": ["VASP then ran HSE06 on two of the defect's structures and on the perfect cell, with the atoms held. Those are the states that were stable in r²SCAN or might become so, and the hybrid hasn't tested any other charge. The valence-band top is the perfect cell's highest level, moved by r²SCAN's step from its k-point to the true top, and the gap of 1.3 eV is HSE06's by our DFT code.", "As the Fermi level rises through the gap, the defect's charge goes from +1 to 0. (+1/0) is shallow: no deeper state of its electron was found, and a hydrogen-like model with a calculated band mass of 0.37 free-electron masses binds it by roughly 0.039 eV. No negative state was found to be stable in the gap.", "Counting from the valence-band top, the study from r²SCAN's energies, in the same gap, has (+1/0) shallow, about 0.039 eV from the conduction-band bottom by a hydrogen-like model.", "At a charge of +1, it has 4 Al at 2.50 to 2.55 Å, where P had 4 Al at 2.36 to 2.40 Å.", "In HSE06 some of the charge is in a band at a charge of 0, so that state is left out.", "At a charge of −1 the extra electrons spread widely from each of the search's usual starting structures that settled in PBEsol, whose conduction band lies too low. So four distorted starting structures were relaxed again at a k-point where that band lies 0.27 eV higher. The lowest structure that kept those electrons localised gave no such state back at the usual k-point, with its atoms held. A DX centre isn't ruled out.", "These further numbers aren't settled. A state at a charge of 0 isn't counted, since some of the charge is in a band. If it is counted, then by HSE06's own states, at +1 and 0, (+1/0) lies 0.05 eV below the conduction-band bottom. The energy of so spread an electron depends on the cell. At its one k-point, the perfect crystal's lowest empty level lies 0.29 eV above the conduction-band bottom, and the electron gains up to 0.11 eV by exchange with itself.", "The remaining notes are on the crystal's structure and ground state.", "At its size, the gap in r²SCAN is typically 20 to 40% too narrow, by our tests, and can be under half the real one."], "on_the_method": {"known_error": "Twenty donors' levels were 0.13 eV from measured ones on average, but the eight deeper than 0.1 eV were 0.3 off and the worst 1.2."}}, "run_times": {"this_property": ["Our DFT code, r²SCAN single point (6 atoms, 72 k-points): 6 s on 4 vCPUs (AMD EPYC).", "Our DFT code, HSE06 single point (6 atoms, 144 k-points): 27 s on 16 vCPUs (AMD EPYC).", "Our DFT code, r²SCAN single point with band energies (6 atoms, 144 k-points, bands at 4 k-points): 5 s on 4 vCPUs (AMD EPYC).", "Our DFT code, r²SCAN DFPT Γ-point phonons, permittivity and Born charges with their ground state (6 atoms, 243 k-points, 1,125-point k-mesh for the density and further k-points of its own for the field's response): 39 s on 16 vCPUs (AMD EPYC).", "pydefect, finite-size charge corrections, 12 runs: 2 to 3 s each on 4 vCPUs, summing to 25 s.", "Its runs, timed or not, include those on the perfect crystal, and the semilocal search for the defect's structures."]}}